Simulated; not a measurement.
{"formula": "CuMgF5", "space_group": "C2/c", "property": "Bader charges", "method": {"name": "r²SCAN, with Bader's analysis of the density", "program": "our DFT code", "known_error": "In our tests on over 100 crystals, our DFT code's and VASP's mean charges of an element differed by 0.01 e in the median, and by about 0.3 e at most, in perchlorates, where our DFT code's match a calculation with all the electrons."}, "notes": ["Sites are numbered by element in the order of the structure's list, and are given only where an element's atoms differ by 0.05 e or more.", "A Bader charge is not an oxidation state: in a salt it's usually smaller, and in an alloy it also counts how the atoms share the space.", "Our own script averages the atoms' charges, and gives any maximum of the density on a bond between two like atoms of a non-metal or metalloid to those atoms.", "The remaining notes are on the crystal's structure and ground state.", "r²SCAN can choose the wrong magnetic order, or give one to a crystal that really has none."], "caution": "The crystal's structure or ground state is in some doubt; see the notes after the results.", "structure": {"cell": {"a": 8.3, "b": 6.04, "c": 7.161, "beta": 115.47}, "sites": [["Cu", "4a", 0, 0, 0], ["Mg", "4e", 0, 0.4666, 0.25], ["F", "4e", 0, 0.1008, 0.25], ["F", "8f", 0.0209, 0.3053, 0.9652], ["F", "8f", 0.2448, 0.0388, 0.6322]], "relaxed_in": "r²SCAN", "starting_structure": "a calculated one from the Materials Project"}, "values": {"mean_charges_e": {"Cu": 1.81, "Mg": 1.81, "F": -0.72}, "charges_of_unlike_sites_e": {"F1": -0.67, "F2": -0.74, "F3": -0.74}, "mean_basin_volumes_Å3": {"Cu": 6.9, "Mg": 4.7, "F": 13.9}}, "ground_state": {"method": "r²SCAN", "program": "our DFT code", "energy_above_hull_meV_per_atom": 57, "magnetic_order": "antiferromagnetic"}, "notes_on_the_results": {"notes": ["The remaining notes are on the crystal's structure and ground state.", "In its magnetic order, a distortion shifts atoms by up to 0.01 Å, which is averaged out in the structure that is given.", "Without a U, the gap in r²SCAN of a compound with moments on an open d shell can be several times too narrow."]}, "run_times": {"this_property": ["Our DFT code, r²SCAN single point with Bader charges (28 atoms, 144 k-points, spin-polarised): 79 s on 16 vCPUs (AMD EPYC)."]}}